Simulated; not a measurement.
{"formula": "KNiAsCl6", "space_group": "P312", "property": "magnetic ground state among collinear orders", "method": {"name": "r²SCAN+U+rVV10 (U = 2.4 eV on Ni)", "program": "dft", "known_error": "On oxides and halides with a U in our tests, it told rightly whether a magnet has a net moment or is an antiferromagnet in 158 of 184, missed measured ordered moments by 0.3 μB on average, and gave an order to 10 of 11 that really have none. Its competing phases and elements may have used any of our builds. Put on one zero, their energies agreed within 0.13 meV per atom in nine of ten, but about one magnetic run in fifty ended in another state."}, "notes": ["The moments are spins alone, and a site's is that within a sphere whose radius is about 0.4 of its atom's shortest bond.", "In our tests on five chlorides and bromides, the gap in r²SCAN with a U was up to 1.5 eV too narrow."], "caution": "Some of these results are doubtful; see the notes after them.", "structure": {"cell": {"a": 6.345, "c": 6.815}, "sites": [["K", "1a", 0, 0, 0], ["Ni", "1d", "1/3", "2/3", 0.5], ["As", "1f", "2/3", "1/3", 0.5], ["Cl", "6l", 0.0106, 0.3722, 0.7058]], "relaxed_in": "r²SCAN+U+rVV10 (U = 2.4 eV on Ni)", "starting_structure": "a calculated one from the Alexandria database"}, "values": {"magnetic_order": "ferromagnetic", "kind_of_order_is_decided_in_this_method": false, "net_moment_μB_per_formula_unit": 2.0, "magnetisation_T": 0.098, "site_moments_μB": {"Ni": 1.69, "Cl": 0.04}, "list_of_orders": [{"order": "spins opposed in none of the Ni–Ni pairs at 6.34 Å and all at 6.81 Å", "energy_meV_per_magnetic_atom": -0.1}, {"order": "spins opposed in 2/3 of the Ni–Ni pairs at 6.34 Å and none at 6.81 Å", "energy_meV_per_magnetic_atom": 0.0}, {"order": "spins opposed in 2/3 of the Ni–Ni pairs at 6.34 Å and all at 6.81 Å", "energy_meV_per_magnetic_atom": 0.0}, {"order": "parallel spins", "energy_meV_per_magnetic_atom": 0}]}, "ground_state": {"method": "r²SCAN+U+rVV10", "program": "dft", "energy_above_hull_meV_per_atom": 57}, "notes_on_the_results": {"notes": ["By their coarse meshes of k-points, the list's energies can be several meV off.", "The lowest orders that were compared lie within 1 meV per magnetic atom of each other, so in this method the crystal would order only below about 10 K, if at all, unless other pairs of spins couple more strongly.", "The magnetic order is undecided, since the lowest states are too close to rank with confidence. One of them has opposed spins and no net moment, and the values are for another.", "No state is clearly lower than this one, of those found from five collinear starts. The list's distances and energies, per Ni, are from rougher runs with fewer k-points, on the structure relaxed from parallel spins. With the full k-points, and relaxed only where that promised a gain, the best other state lies 0.1 meV per Ni lower. That is so slight that parallel spins are shown by convention. In the rougher runs, an opposed order at 0.0 meV per Ni has a gap in r²SCAN+U+rVV10 that is 0.06 eV wider than parallel spins'. The list leaves out the state without moments, which lies at +2387."]}}